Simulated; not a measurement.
{"formula": "Ge2Sb2Te5", "space_group": "P-3m1", "property": "infrared spectrum", "method": {"name": "r²SCAN+rVV10, from the harmonic vibrations at Γ and the Born charges, with the response to a field in r²SCAN", "program": "dft", "known_error": "In our tests of r²SCAN on 200 measured infrared and Raman lines of 41 crystals, half of the frequencies were within 1.6% and nine in ten within 7%, soft ones worst, but no intensity was compared with a measurement."}, "notes": ["Those differ slightly, which adds to the error of any difference between the runs, and can by itself fail a check.", "By symmetry, the optical modes are 4A1g + 4Eg, seen in Raman spectra alone; and 4A2u + 4Eu, seen in infrared spectra alone.", "The lines are at their harmonic, transverse frequencies, and a negative one is imaginary. Stability away from Γ wasn't calculated. Intensities are areas, averaged over directions and for a mole of the formula as it's written. A relative one has the largest as 100, and is null where symmetry forbids the line. Brackets give the direction of the field that is absorbed. Only the main shares of the kinetic energy are given. A line with no motion named may still stretch bonds.", "The remaining notes are on the crystal's structure and ground state.", "A crystal with this formula and space group has been made, but this one began from another, predicted structure, and needn't have the same arrangement of atoms.", "Without spin–orbit coupling, a narrow gap in r²SCAN+rVV10 of a compound of Sb, Te, Hg or Tl can be too wide as well as too narrow.", "With spin–orbit coupling a gap in r²SCAN+rVV10 is usually too narrow, so it needn't be nearer the real one than the gap without."], "caution": "Some of these results are doubtful; see the notes after them.", "values": {"infrared_active_lines": 8, "strongest_line_cm-1": null, "as_calculated_for_the_unstable_structure": {"strongest_line_cm-1": null, "its_intensity_km_per_mol": null, "total_intensity_km_per_mol": 13804, "highest_polar_longitudinal_frequency_cm-1": 173, "lines": [{"frequency_cm-1": -55, "symmetry": "Eu (⊥ c)", "relative_intensity": 100, "raman_active": false, "kinetic_energy": "Ge 51%, Te 34%"}, {"frequency_cm-1": 29, "symmetry": "Eg", "relative_intensity": null, "raman_active": true, "kinetic_energy": "Sb 52%, Te 42%"}, {"frequency_cm-1": 45, "symmetry": "A1g", "relative_intensity": null, "raman_active": true, "kinetic_energy": "Te 61%, Sb 35%"}, {"frequency_cm-1": 52, "symmetry": "Eu (⊥ c)", "relative_intensity": 1, "raman_active": false, "kinetic_energy": "Te 47%, Sb 31%, Ge 22%"}, {"frequency_cm-1": 70, "symmetry": "A2u (∥ c)", "relative_intensity": 0, "raman_active": false, "kinetic_energy": "Te 73%, Sb 17%"}, {"frequency_cm-1": 79, "symmetry": "Eg", "relative_intensity": null, "raman_active": true, "kinetic_energy": "Ge 49%, Te 45%"}, {"frequency_cm-1": 96, "symmetry": "Eg", "relative_intensity": null, "raman_active": true, "kinetic_energy": "Te 58%, Sb 29%", "motion": "stretches Sb–Te"}, {"frequency_cm-1": 102, "symmetry": "A1g", "relative_intensity": null, "raman_active": true, "kinetic_energy": "Te 84%"}, {"frequency_cm-1": 107, "symmetry": "Eu (⊥ c)", "relative_intensity": 0, "raman_active": false, "kinetic_energy": "Te 93%"}, {"frequency_cm-1": 110, "symmetry": "Eu (⊥ c)", "relative_intensity": 1, "raman_active": false, "kinetic_energy": "Te 64%, Sb 25%", "motion": "stretches Sb–Te"}, {"frequency_cm-1": 111, "symmetry": "A2u (∥ c)", "relative_intensity": 9, "raman_active": false, "kinetic_energy": "Te 59%, Ge 38%"}, {"frequency_cm-1": 118, "symmetry": "Eg", "relative_intensity": null, "raman_active": true, "kinetic_energy": "Te 55%, Ge 32%"}, {"frequency_cm-1": 124, "symmetry": "A2u (∥ c)", "relative_intensity": 4, "raman_active": false, "kinetic_energy": "Te 71%, Ge 27%"}, {"frequency_cm-1": 162, "symmetry": "A1g", "relative_intensity": null, "raman_active": true, "kinetic_energy": "Ge 81%, Te 18%"}, {"frequency_cm-1": 171, "symmetry": "A2u (∥ c)", "relative_intensity": 0, "raman_active": false, "kinetic_energy": "Sb 53%, Te 36%", "motion": "stretches Sb–Te"}, {"frequency_cm-1": 173, "symmetry": "A1g", "relative_intensity": null, "raman_active": true, "kinetic_energy": "Sb 62%, Te 36%", "motion": "stretches Sb–Te"}]}}, "structure": {"cell": {"a": 4.246, "c": 17.214}, "sites": [["Ge", "2d", "1/3", "2/3", 0.0993], ["Sb", "2c", 0, 0, 0.3134], ["Te", "1a", 0, 0, 0], ["Te", "2d", "1/3", "2/3", 0.4126], ["Te", "2d", "1/3", "2/3", 0.8038]], "relaxed_in": "r²SCAN+rVV10", "starting_structure": "a calculated one from the Materials Project"}, "ground_state": {"method": "r²SCAN+rVV10", "program": "dft", "energy_above_hull_meV_per_atom": 17, "magnetic_order": "none"}, "notes_on_the_results": {"notes": ["The mode at 55i cm⁻¹ would give the strongest line if its frequency were real. No line or strength counts as a value, since the structure is unstable.", "The Born charges, as means over directions and each element's atoms, are 7.78 for Ge, 8.07 for Sb and −6.34 for Te.", "An imaginary frequency means that in r²SCAN+rVV10 the crystal would distort along that vibration. Moving the atoms along the vibration at 55i cm⁻¹ would lower the space group to Cm or C2, or further, depending on how its components are combined.", "Spin–orbit coupling closes the gap in r²SCAN+rVV10, so these values, which leave it out, may be far off."]}, "run_times": {"this_property": ["r²SCAN+rVV10 finite-difference Γ-point phonons with their ground state (9 atoms, 225 k-points): 60 s on 16 vCPUs (AMD EPYC).", "r²SCAN DFPT permittivity and Born charges with their ground state (9 atoms, 225 k-points, 1,024-point k-mesh for the field's response in a reduced basis): 6.1 min on 16 vCPUs (AMD EPYC).", "r²SCAN DFPT permittivity and Born charges with their ground state (9 atoms, 784 k-points, 1,936-point k-mesh for the density and further k-points of its own for the field's response): 2.5 min on 16 vCPUs (AMD EPYC).", "Together these used 2.5 vCPU-hours."]}}